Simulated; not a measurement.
{"formula": "TlSrO2Br", "space_group": "P2_1/m", "property": "refractive index and optical absorption", "method": {"name": "r²SCAN+rVV10 by independent particles, moved to HSE06's gap, without excitons, local fields, phonons or spin–orbit coupling", "program": "dft", "known_error": "In our tests on 54 crystals with direct gaps over 1.2 eV, it missed the refractive index measured below the gap by 3% on average, while Abbe numbers were about a quarter too high, and absorption near the edge was often only half the measured."}, "notes": ["If p, d or f levels of Tl form a band edge, spin–orbit coupling mixes them, which can brighten a weak or forbidden transition, though not one that parity forbids, and can shrink the spread between polarisations.", "The onsets share the error of HSE06's gap. In our tests on 150 semiconductors to which it gave 1 to 4 eV, HSE06 missed the measured gap by 0.3 eV on average, and was up to about 1 eV too narrow in ionic ones.", "The remaining notes are on the crystal's structure and ground state.", "The gap in r²SCAN+rVV10 is typically 20 to 30% too narrow, by our tests."], "structure": {"cell": {"a": 6.817, "b": 4.354, "c": 8.191, "beta": 93.41}, "sites": [["Tl", "2e", 0.0565, 0.25, 0.1452], ["Sr", "2e", 0.2089, 0.25, 0.6097], ["Br", "2e", 0.4603, 0.25, 0.2826], ["O", "2e", 0.0826, 0.25, 0.8958], ["O", "2e", 0.966, 0.25, 0.377]], "relaxed_in": "r²SCAN+rVV10", "starting_structure": "a calculated one from the Alexandria database"}, "values": {"refractive_index_at_long_wavelengths": 1.87, "electronic_permittivity": 3.49, "refractive_index_at_589_nm": 1.92, "refractive_index_at_589_nm_by_polarisation": {"along b": 1.85, "perpendicular to the bc plane": 1.89, "along c": 2.02}, "birefringence_at_long_wavelengths": 0.157, "birefringence_at_589_nm": 0.17, "abbe_number": 21, "onset_of_direct_absorption_at_1_per_μm_eV": 3.7, "onset_above_band_gap_eV": 0.52, "onset_of_direct_absorption_at_10_per_μm_eV": 4.15, "direct_absorption_at_589_nm_per_μm": 0, "efficiency_of_an_ideal_solar_cell_0.5_μm_thick_by_direct_absorption_percent": 0.5}, "ground_state": {"method": "r²SCAN+rVV10", "program": "dft", "energy_above_hull_meV_per_atom": 75, "magnetic_order": "none"}, "notes_on_the_results": {"notes": ["Every transition is moved up by 1.00 eV, which makes the least direct gap 3.67 eV, as in HSE06. The band gap in HSE06 is 3.18 eV, and without phonons nothing is absorbed between the two.", "The transition across r²SCAN+rVV10's least direct gap, at Γ, is weak: its Kane energy 2|p|²/m is 0.78 eV, as a mean over polarisations. The first transition at that point whose mean Kane energy is 1 eV or more lies 1.13 eV higher.", "Some polarisation reaches 1 per μm at 3.67 eV, and at 4.03 eV all of them do, a spread of 0.36 eV. The first polarisation lies at 36° from a and the last at 33° from c, 90° apart.", "Up to 11 eV, the mean ε₂, smoothed by 0.1 eV, has peaks of 2.5 at 5.6 eV, 4.3 at 7.7 eV and 4.1 at 8.7 eV.", "Sunlight (AM1.5G) offers 1.1 mA/cm² above the band gap of 3.18 eV, of which a film 500 nm thick on a mirror, with no reflection at its front, absorbs 0.2 by direct transitions. With only the radiative loss of a perfect absorber with that gap, a film's efficiency would be 0.5%. With so indirect a gap a real film also absorbs with a phonon's help, as silicon does, and could be far more efficient."]}, "run_times": {"this_property": ["HSE06 single point with band energies (10 atoms, 48 k-points, bands at 6 k-points): 9 s on 16 vCPUs (AMD EPYC).", "r²SCAN+rVV10 single point with independent-particle optics (10 atoms, 72 k-points, 97 bands, k·p interpolation between the k-points): 87 s on 4 vCPUs (Intel Xeon).", "r²SCAN+rVV10 single point with independent-particle optics (10 atoms, 72 k-points, 1 k-point for the optics, 31 empty bands): 44 s on 4 vCPUs (Intel Xeon).", "Together these used 11 vCPU-minutes."]}}